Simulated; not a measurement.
{"film": "amorphous In–Ga oxide (In:Ga = 1:2)", "defect": "one or two trapped holes", "series": "Trapped holes in amorphous In–Ga oxide (In:Ga = 1:2), from site to site", "method": "Plane-wave PAW DFT in our DFT code, at the one k-point (¼, ¼, ¼) and at the film's own fixed lattice. r²SCAN found the structures, with the middle of a smooth cutoff at 330 eV in the searches and then at 540 eV. HSE06, DD-PBE0 and HISS are single points at those structures, at 510 eV. DD-PBE0 has 1/ε∞ = 0.284 of exact exchange, by the film's calculated ε∞, and HISS is a double range-separated hybrid. An even number of electrons was relaxed without spin, and then tested for a lower magnetic state in r²SCAN, but not in the hybrids. \"HSE06, relaxed\" is no single point, but has each structure converged again in HSE06. At each charge DFT relaxed starting structures about the site. Where a first round of those gave a form of the wanted sort, with an even number of electrons, a learned potential proposed more. The lowest form of that sort was taken, which needn't be the lowest in the cell. Where hops were searched, it then settled, step by step, into any lower minimum that it reaches with its charge kept, either over less than 0.2 eV or, if that minimum is no hop away, by a way no higher than its lowest hop. The film wasn't annealed about it. No atom comes or goes, and charge 0 is the perfect film. At +2 two O are bonded, as a peroxide. The first starts lay within about 3.5 Å of the chosen O, and were followed wherever they relaxed to. At +1 one hole is trapped, within 4.2 Å of the chosen O, and may lie on other atoms. A single hole counts as trapped if two atoms have at least 0.45 of its spin in r²SCAN, by Hirshfeld's moments. r²SCAN tends to spread a hole, and to distort the film too little about it. It may find none where a hybrid would, and the hybrids' single points may bind one too weakly. That, or a missed form, would make the correlation energy U too low. So a hole was also relaxed in HSE06 directly, with the metals pushed back from one O near the defect, and the spin set there. It began from r²SCAN's lowest minimum, or from the form with no hole, and r²SCAN's starts may include its result. In \"HSE06, relaxed\", levels and comparisons between sites take the lower of the two forms, unless that hole went over 4.2 Å away. Where it's over 0.1 eV the lower, those comparisons leave out the other methods' values that involve this charge, as a film's means always do. They leave out those values in every method where HSE06's hole didn't stay at the defect, and r²SCAN's lies over 0.2 eV above one that spread or went elsewhere. A formation energy has the Fermi level at the same method's conduction edge and has Kumagai and Oba's correction for a charge's images. A level (q/q′) is the Fermi level at which those charges' lowest forms tie. Unless they say otherwise, levels are counted from the same method's conduction edge in the perfect cell, with its atoms at rest, so a positive one is in the band. The valence edge is that cell's highest filled level, and a level under it means that the holes would rather be in the band. Two charges' forms may lie at different places, and what is calculated from both then includes the energy of that move. The edges are from a 2×2×2 mesh through Γ. Electrons that spread over more than a quarter of the atoms are the band's, and give no value. Atoms' charges and spins, lengths and harmonic wavenumbers are r²SCAN's, the last with all but the defect's own atoms held. A free energy adds the ideal gases, those atoms' modes and an O₂'s spin states, less the chosen O's three modes for each O of the film that those atoms include or replace, and no other change in the film's vibrations or edges. To see whether the glass itself had relaxed, each of r²SCAN's forms was undone and relaxed, which can miss a gain. A form one hop away wasn't, and may include one. It's the end of a hop that was recorded, and others may end lower. In, Ga and Zn count as bonded to O, F or N within 2.65, 2.35 and 2.5 Å, and to Cl within 0.35 more. Two anions are bonded within 2.1 Å, or 2.3 with Cl. A metal's count of O leaves out an added O₂. Its bond to O is broken or made if it passes that length by 0.15 Å on both sides. Coordinates are in Å from the middle of the defect's anions, or from the O that has most of a lone hole, as are a form's distances to the chosen site and to other forms. The film's change leaves out any atom that is added or taken out, with its bonds.", "film's_making": "The film is modelled by 8 cubic, periodic and stoichiometric cells of 180 atoms, with no surface and no hydrogen of their own. A learned potential cooled each from a melt, at 10 K/ps from 1,900 to 700 K, at no pressure. r²SCAN relaxed the cells to zero pressure, though a cube keeps a shear stress of about 1 GPa, and aged them: it put a vacancy (neutral, and +2) or a proton at each O, or a hydride beside each metal atom, relaxed, undid that and relaxed again, and kept any form that was over 0.04 eV lower with no O–O or metal–metal bond. A wider search can still find lower ones. A sputtered or ALD film isn't made so, and its structure may differ.", "known_errors": "At 30 sites of ten such defects in three compositions, r²SCAN's search was repeated with up to twice the starts and other random shakes. Of their 55 forms, 51 kept their energy within 0.05 eV. The other four differed by 0.3 to 0.5 eV (20 to 35% of r²SCAN's mean gap), two each way, so a search can miss a lower form. In cells four times as large, relaxed again in r²SCAN at the lower cutoff and with no new search, 55 formation energies moved by 0.13 eV, and 39 levels by 0.12 (root mean squares; both about 9% of that gap). Those of charged added O, of two holes and of two trapped electrons moved by up to 0.5. One lone hole spread further there. At the same structures, 16 r²SCAN levels differed in VASP by 0.04 eV, and 47 formation energies by 0.08 (root mean squares; 3 and 6% of that gap). From each method's conduction edge, 27 two-electron levels of added O, and of N, F or Cl in an O's place, lay on average 0.60 eV higher in r²SCAN than in the RPA with G₀W₀'s edge, and 0.42 higher in HSE06 (20 and 14% of G₀W₀'s gap). DD-PBE0's and HISS's differed from the RPA's by 2 and 4% of it (root mean squares).", "lab_check": "No energy or level of this defect in an amorphous film was compared with a measurement, so those and their trends with composition are unchecked. We found no sound measured energy of a peroxide of In, Ga or Zn. In crystals, the enthalpies of making Li₂O₂, SrO₂ and BaO₂ from their metals' oxides and O₂ were compared with measured ones, at 298 K and with r²SCAN's harmonic modes. HSE06's were too high by 0.29 eV for each added O (a root mean square; 49% of their size), which misses our bar of 0.2 eV, DD-PBE0's by 49%, HISS's by 41% and r²SCAN's by 27%. HSE06's changes between metals were off by 17% of the measured changes, within our bar of 50%. In crystalline β-Ga₂O₃ a spin resonance is put down to a hole that traps itself on one O, though that is disputed. r²SCAN's search found none there, which is a miss. HSE06's direct relaxation was added after that, and so doesn't count, but traps one, with its level 0.14 eV (3% of the gap) over the valence edge. HSE06's gap of amorphous InGaZnO₄ is 21% under measured ones, and DD-PBE0's and HISS's are 8 to 9% over.", "cell": {"atoms": "In24 Ga48 O108", "side_Å": 13.11, "film's_density_g/cm³": 5.82}, "site": "cell 7, site 83, an O that was chosen for having the largest share of its cell's highest filled level in r²SCAN", "that_O_in_the_perfect_film": {"its_metals_(and_how_many_O_each_has)": "Ga at 1.80 Å (4 O), In at 2.13 Å (5 O), In at 2.20 Å (6 O)", "Bader_charge_e": -1.28, "electron's_potential_energy_over_the_mean_at_O_eV": 0.9, "atoms_within_3.5_Å_of_it_xyz": "O 0.00 0.00 0.00; Ga -1.79 0.14 0.15; In 0.19 -1.99 -0.73; In 1.52 0.92 1.31; O 2.57 -0.42 -0.14; O 0.41 -0.16 2.73; O -0.52 -1.19 -2.51; O -2.42 -1.66 -0.06; O -2.39 0.90 -1.45; O -2.25 0.75 1.83; O -0.14 -2.76 1.24; O 1.88 2.45 -0.09; Ga 0.87 -1.91 2.49"}, "cell's_gap_eV": {"r²SCAN": 1.77, "HSE06": 2.87, "DD-PBE0": 3.91, "HISS": 3.87, "HSE06, relaxed": 2.91}, "calculated_static_permittivity_in_the_correction": 12.8, "charges": [{"charge": "+2", "starting_structures": "44", "it_is": "a peroxide ion", "bonds": ["O–O at 1.474 Å"], "its_anions": [{"atom": "O", "its_metals_(and_how_many_O_each_has)": "In at 2.22 Å (5 O), In at 2.32 Å (6 O)", "Bader_charge_e": -0.69}, {"atom": "O", "its_metals_(and_how_many_O_each_has)": "Ga at 2.13 Å (6 O), In at 2.15 Å (5 O), In at 2.53 Å (6 O)", "Bader_charge_e": -0.74}], "from_the_chosen_site_Å": 1.99, "film's_change": {"furthest_move": "O by 1.38 Å", "move_over_0.5_Å": "3 O and 2 Ga", "bonds_broken": "1 In–O and 2 Ga–O", "bonds_made": "2 Ga–O"}, "atoms_within_3.5_Å_xyz": "O -0.66 0.02 0.33; O 0.66 -0.02 -0.33; In -0.31 1.68 1.77; Ga 2.15 -0.62 1.08; In 1.07 1.82 -1.36; In -1.91 -1.73 -0.54; O 0.72 -1.76 2.00; O 1.79 1.15 1.90; O -0.04 -2.72 -0.91; O -0.15 2.94 0.11; In 1.43 -1.73 -2.03; Ga -0.99 -1.27 2.59; O 2.48 -2.07 -0.07; O -1.64 0.44 2.76; O 2.22 0.23 -2.40; O -2.35 -0.70 -2.26; Ga 0.91 -3.13 0.72; O -2.05 -2.25 1.49", "its_own_atoms'_wavenumbers_cm⁻¹": [883, 478, 417, 331, 279, 249], "formation_energy_eV": {"r²SCAN": 2.96, "HSE06": 3.37, "DD-PBE0": 4.29, "HISS": 4.4, "HSE06, relaxed": 3.41}, "of_which_the_images'_correction_in_r²SCAN_eV": 0.4}, {"charge": "+1", "starting_structures": "11", "atoms_with_at_least_0.1_of_the_hole's_spin": [{"atom": "O", "its_metals_(and_how_many_O_each_has)": "Ga at 1.87 Å (4 O), In at 2.28 Å (6 O), In at 2.37 Å (6 O)", "Bader_charge_e": -0.93, "spin": 0.59}, {"atom": "O", "its_metals_(and_how_many_O_each_has)": "Ga at 1.86 Å (4 O), Ga at 2.08 Å (5 O), In at 2.13 Å (6 O)", "Bader_charge_e": -1.11, "spin": 0.32, "from_the_first_Å": 2.33}], "from_the_chosen_site_Å": 0.25, "film's_change": {"furthest_move": "In by 0.25 Å"}, "atoms_within_3.5_Å_xyz": "O 0.00 0.00 0.00; Ga -1.86 0.20 -0.02; In 0.08 -2.08 -0.93; O 0.36 -0.06 2.30; In 1.74 1.10 1.17; O 2.63 -0.22 -0.31; O -2.31 -1.62 -0.29; O -0.43 -1.04 -2.66; O -2.28 0.88 1.62; O -0.13 -2.72 1.08; O -2.26 1.03 -1.64; Ga 0.93 -1.82 2.24; O 1.87 2.56 -0.32", "formation_energy_eV": {"r²SCAN": 1.64, "HSE06": 2.04, "DD-PBE0": 2.5, "HISS": 2.56, "HSE06, relaxed": 2.05}, "of_which_the_images'_correction_in_r²SCAN_eV": 0.11, "the_hole_as_it_relaxed_in_HSE06_directly,_with_that_method's_lengths_and_spins": {"atoms_with_at_least_0.1_of_the_hole's_spin": [{"atom": "O", "its_metals_(and_how_many_O_each_has)": "Ga at 1.89 Å (4 O), In at 2.29 Å (6 O), In at 2.49 Å (6 O)", "spin": 0.76}, {"atom": "O", "its_metals_(and_how_many_O_each_has)": "Ga at 1.84 Å (4 O), Ga at 2.06 Å (5 O), In at 2.10 Å (6 O)", "spin": 0.18, "from_the_first_Å": 2.39}], "from_the_chosen_site_Å": 0.19, "from_the_other_charges'_forms_Å": {"+2": 2.1}, "film's_change": {"furthest_move": "O by 0.34 Å"}, "formation_energy_eV": {"HSE06, relaxed": 2.05}}}], "between_the_charges'_forms_in_r²SCAN_Å": {"+2 and +1": 2.0}, "levels_from_the_conduction_edge_eV": {"(+2/0)": {"r²SCAN": -1.48, "HSE06": -1.69, "DD-PBE0": -2.14, "HISS": -2.2, "HSE06, relaxed": -1.71}, "(+2/+1)": {"r²SCAN": -1.32, "HSE06": -1.34, "DD-PBE0": -1.79, "HISS": -1.84, "HSE06, relaxed": -1.37}, "(+1/0)": {"r²SCAN": -1.64, "HSE06": -2.04, "DD-PBE0": -2.5, "HISS": -2.56, "HSE06, relaxed": -2.05}}, "those_levels_over_the_valence_edge_eV": {"(+2/0)": {"r²SCAN": 0.29, "HSE06": 1.18, "DD-PBE0": 1.76, "HISS": 1.68, "HSE06, relaxed": 1.2}, "(+2/+1)": {"r²SCAN": 0.45, "HSE06": 1.53, "DD-PBE0": 2.12, "HISS": 2.04, "HSE06, relaxed": 1.54}, "(+1/0)": {"r²SCAN": 0.13, "HSE06": 0.83, "DD-PBE0": 1.41, "HISS": 1.31, "HSE06, relaxed": 0.86}}, "correlation_energy_U,_the_second_electron's_level_less_the_first's_eV": {"r²SCAN": -0.32, "HSE06": -0.7, "DD-PBE0": -0.71, "HISS": -0.73, "HSE06, relaxed": -0.68}, "note_on_the_runs": "A run of rough relaxations has up to four, with the time of all and the steps of the longest.", "run_times": ["rough r²SCAN relaxations of a search, in our DFT code, 31 runs (180 atoms): 165 to 1,582 s each on 4 vCPUs (AMD EPYC, Intel Xeon).", "relaxations with a learned potential, and not DFT (180 atoms): 6 s on one shared H100.", "r²SCAN relaxation and single point, in our DFT code, 2 runs (180 atoms): 219 to 479 s each on 8 vCPUs (AMD EPYC).", "single points in HSE06, DD-PBE0, HISS, with the search for lower states, in our DFT code, 2 runs (180 atoms): 68 to 155 s each on one H100.", "HSE06 relaxation and single point, in our DFT code, 3 runs (180 atoms): 27 to 66 s each on one H100.", "r²SCAN force constants by finite differences, in our DFT code, 2 runs (180 atoms): 421 to 963 s each on 8 vCPUs (AMD EPYC, Intel Xeon).", "r²SCAN relaxation and single point, in our DFT code (180 atoms): 14 s on one H200.", "rough r²SCAN relaxations of a search, in our DFT code (180 atoms): 8 s on one H200.", "single points in HSE06, DD-PBE0, HISS, with the search for lower states, in our DFT code (180 atoms): 48 s on one H200.", "HSE06 relaxation and single point, in our DFT code (180 atoms): 20 s on one H200.", "single points in r²SCAN, HSE06, DD-PBE0, HISS, with the search for lower states, in our DFT code (180 atoms): 136 s on one H200.", "single points in HSE06, with the search for lower states, in our DFT code (180 atoms): 41 s on one H200."]}